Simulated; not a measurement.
{"formula": "Li3MnV2S6", "space_group": "C2/m", "property": "relaxed structure and formation energy", "method": {"name": "r²SCAN", "program": "dft", "known_error": "On magnetic metals in our tests, it missed measured formation enthalpies by 0.08 eV per atom and volumes by 2% on average. Its competing phases and elements may have used any of our builds. Put on one zero, their energies agreed within 0.13 meV per atom in nine of ten, but about one magnetic run in fifty ended in another state."}, "notes": ["A learned potential took the relaxation's first steps, and DFT finished it. No distortion of lower symmetry was looked for, except any that an order of spins or orbitals brings, so the crystal may be unstable against one.", "The hull is built from a list of measured and predicted phases of these elements, in the same method. Most of those were relaxed by a learned potential and then loosely by DFT, which in a few left the potential's cell as it was.", "In our tests the cohesive energies of 22 transition metals missed by 0.4 eV per atom on average, and a compound carries its elements' errors in proportion.", "A label such as Li1 counts that element's sites, in the structure's order.", "Our list of phases has no other structure of this formula, so none was compared.", "r²SCAN can give a metal moments that are too large, or that the real one lacks, and can choose the wrong order."], "caution": "Some of these results are doubtful; see the notes after them.", "values": {"formation_energy_eV_per_atom": -1.288, "energy_above_hull_meV_per_atom": 12, "cohesive_energy_eV_per_atom": 4.21, "band_gap_eV": 0.0, "states_at_fermi_level_per_eV_per_atom": 0.14, "unenhanced_sommerfeld_coefficient_mJ_per_K2_per_mol_of_atoms": 0.34, "density_g_per_cm3": 3.18, "volume_Å3_per_atom": 16.11, "magnetic_order": "ferromagnetic", "kind_of_order_is_decided_in_this_method": false, "net_moment_μB_per_formula_unit": 8.0, "dimensions_of_bonding": 3, "is_polar": false, "nearest_neighbours_Å": {"V–S": 2.37, "Mn–S": 2.39, "Li–S": 2.56}, "neighbours": {"Li1": "6 S (2 at 2.56 and 4 at 2.62 Å) [LiS₆ octahedron, angles 82 to 98°]", "Li2": "6 S (2 at 2.57, 2 at 2.60 and 2 at 2.67 Å) [LiS₆ octahedron, angles 84 to 99°]", "Mn": "6 S (4 at 2.39 and 2 at 2.58 Å) [MnS₆ octahedron]", "V": "6 S (2 at 2.37, 2 at 2.48 and 2 at 2.50 Å) and 1 V at 3.18 Å [VS₆ octahedron, angles 83 to 96°]", "S1": "2 V at 2.37 Å, 3 Li (1 at 2.56 and 2 at 2.57 Å) and 1 Mn at 2.58 Å", "S2": "1 Mn at 2.39 Å, 2 V at 2.48 and 2.50 Å and 3 Li (1 at 2.60, 1 at 2.62 and 1 at 2.67 Å)"}, "shortest_distances_of_other_pairs_Å": {"Li–Li": 3.42, "Mn–V": 3.5, "Li–V": 3.54, "Li–Mn": 3.62}, "lowest_mixture_of_other_formulas": [{"formula": "LiVS2", "space_group": "P-3m1", "share_of_atoms": 0.667, "formation_energy_eV_per_atom": -1.368, "structure_is_from": "the Materials Project"}, {"formula": "LiMnS2", "space_group": "Pnnm", "share_of_atoms": 0.333, "formation_energy_eV_per_atom": -1.166, "structure_is_from": "our own calculations"}], "energy_above_that_mixture_meV_per_atom": 12}, "structure": {"cell": {"a": 6.238, "b": 10.383, "c": 6.337, "beta": 109.61}, "sites": [["Li", "2a", 0, 0, 0], ["Li", "4g", 0, 0.3291, 0], ["Mn", "2d", 0, 0.5, 0.5], ["V", "4h", 0, 0.153, 0.5], ["S", "4i", 0.2414, 0, 0.7442], ["S", "8j", 0.2368, 0.3342, 0.7192]], "relaxed_in": "r²SCAN", "before_relaxation": {"source": "a calculated one from the Alexandria database", "space_group": "C2/m", "cell": {"a": 6.23, "b": 10.403, "c": 6.323, "beta": 109.37}, "sites": [["Li", "2a", 0, 0, 0], ["Li", "4g", 0, 0.3284, 0], ["Mn", "2d", 0, 0.5, 0.5], ["V", "4h", 0, 0.1534, 0.5], ["S", "4i", 0.243, 0, 0.7438], ["S", "8j", 0.2379, 0.3335, 0.7191]]}}, "notes_on_the_results": {"notes": ["The states at the Fermi level are averaged over about 0.1 eV. Its bands overlap so little that this average may be what gives it most of them, so they and the Sommerfeld coefficient are only rough.", "Through its 6 S, each Li shares edges with 6 Li, 2 Mn and 4 V, and corners with 2 Mn and 4 V. Through its 6 S, Mn shares edges with 6 Li and 6 V, and corners with 6 Li. Through its 6 S, V shares edges with 6 Li, 3 Mn and 3 V, and corners with 6 Li.", "The formation energy is relative to bcc Li, antiferromagnetic δ-Mn (lower in r²SCAN than its usual form), bcc V and orthorhombic S₈.", "The magnetic order is undecided, since the lowest states are too close to rank with confidence.", "Any gap is under 0.05 eV, as the valence and conduction bands touch or nearly do. They are at most 0.01 eV apart.", "Its bands, in r²SCAN, touch or overlap only slightly, and that functional can close a real gap."]}, "run_times": {"relaxation_and_ground_state": ["The learned potential PET-OMat, first guess at the structure, which DFT may not use (12 atoms): 9 s on 4 vCPUs (AMD EPYC).", "r²SCAN single point (12 atoms, 60 k-points, spin-polarised): 24 s on 4 vCPUs (Intel Xeon).", "r²SCAN single point, 24 runs (spin-polarised): from 13 s (12 atoms, 294 k-points, light settings) to 5.0 min (48 atoms, 128 k-points) on 16 vCPUs (Intel Xeon), summing to 18 min.", "r²SCAN relaxation, 4 runs (spin-polarised): from 30 s (12 atoms, 216 k-points, 7 steps) to 4.0 min (48 atoms, 32 k-points, 8 steps) on 16 vCPUs (Intel Xeon), summing to 5.9 min.", "r²SCAN single point with band energies, 4 runs (12 atoms, 8×8×8 k-mesh, spin-polarised): from 23 s (bands at 17 k-points) to 49 s (bands at 52 k-points) on 16 vCPUs (Intel Xeon), summing to 2.4 min.", "Together these used 7.0 vCPU-hours."]}}